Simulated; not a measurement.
{"formula": "HgPuBr6", "space_group": "C2/m", "property": "Bader charges", "method": {"name": "r²SCAN+rVV10, with Bader's analysis of the density", "program": "our DFT code", "known_error": "In our tests on over 100 crystals, our DFT code's and VASP's mean charges of an element differed by 0.01 e in the median, and by about 0.3 e at most, in perchlorates, where our DFT code's match a calculation with all the electrons."}, "notes": ["Sites are numbered by element in the order of the structure's list, and are given only where an element's atoms differ by 0.05 e or more.", "A Bader charge is not an oxidation state: in a salt it's usually smaller, and in an alloy it also counts how the atoms share the space.", "Our own script averages the atoms' charges, and gives any maximum of the density on a bond between two like atoms of a non-metal or metalloid to those atoms.", "The values leave out spin–orbit coupling.", "The remaining notes are on the crystal's structure and ground state.", "A partly filled 5f shell has several states in r²SCAN, and a calculation can end in one that is up to 0.1 eV per atom above the lowest, with another gap and another ranking of the magnetic orders.", "r²SCAN puts the filled 5f levels of plutonium too high and the empty ones too low, so the real gap may be much wider than r²SCAN's, as it was by 1.5 to 2 eV in our tests of three dioxides.", "r²SCAN+rVV10 can choose the wrong magnetic order, or give one to a crystal that really has none."], "caution": "The crystal's structure or ground state is in some doubt; see the notes after the results.", "structure": {"cell": {"a": 6.926, "b": 11.573, "c": 6.927, "beta": 110.44}, "sites": [["Hg", "2a", 0, 0, 0], ["Pu", "2d", 0, 0.5, 0.5], ["Br", "4i", 0.2618, 0, 0.7378], ["Br", "8j", 0.2454, 0.1679, 0.2455]], "relaxed_in": "r²SCAN+rVV10", "starting_structure": "a calculated one from the Alexandria database"}, "values": {"mean_charges_e": {"Hg": 0.78, "Pu": 2.06, "Br": -0.47}, "charges_of_unlike_sites_e": {"Br1": -0.51, "Br2": -0.46}, "mean_basin_volumes_Å3": {"Hg": 21.1, "Pu": 19.2, "Br": 36.5}}, "ground_state": {"method": "r²SCAN+rVV10", "program": "our DFT code", "energy_above_hull_meV_per_atom": 48, "magnetic_order": "ferromagnetic", "kind_of_order_is_decided_in_this_method": false}, "notes_on_the_results": {"notes": ["The remaining notes are on the crystal's structure and ground state.", "The ground state's moments on plutonium are the spins alone, without the orbital moments that spin–orbit coupling brings. The real moments on plutonium, and their order, may be quite different, or they may vanish.", "The magnetic order is undecided, since the lowest states are too close to rank with confidence.", "The gap depends on the order: in r²SCAN+rVV10 and on the same k-points, another state, with opposed spins and no net moment, has a gap that is 0.07 eV wider."]}, "run_times": {"this_property": ["Our DFT code, r²SCAN+rVV10 single point with Bader charges (8 atoms, 180 k-points, spin-polarised): 61 s on 16 vCPUs (Intel Xeon)."]}}